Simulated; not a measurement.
{"formula": "MnTa2O6", "space_group": "P4_2/mnm", "property": "infrared spectrum", "method": {"name": "r²SCAN+U (U = 1.7 eV on Mn), from the harmonic vibrations at Γ and the Born charges, with those charges from Berry phases, and with the electronic permittivity in HSE06", "program": "dft", "known_error": "In our tests of r²SCAN on 200 measured infrared and Raman lines of 41 crystals, half of the frequencies were within 1.6% and nine in ten within 7%, soft ones worst, but no intensity was compared with a measurement; none of those tests was on a magnet."}, "notes": ["In our tests HSE06's electronic permittivity was 5% below the measured one in MnO, and 7 to 25% below PBEsol+U's in four oxides.", "By symmetry, the optical modes are 4A1g + 2B1g + 4B2g + 6Eg, seen in Raman spectra alone; 4A2u + 8Eu, seen in infrared spectra alone; and A1u + 2A2g + 5B1u + B2u, seen in neither.", "Only a few kinds of bond are examined in naming a mode's motion, so it may also stretch others.", "The magnetic order has less symmetry than the atoms, and the modes are averaged over its domains, so any splitting that it causes is left out.", "The lines are at their harmonic, transverse frequencies. Stability away from Γ wasn't calculated. Intensities are areas, averaged over directions and for a mole of the formula as it's written. A relative one has the largest as 100, and is null where symmetry forbids the line. Brackets give the direction of the field that is absorbed. Only the main shares of the kinetic energy are given.", "The values leave out spin–orbit coupling.", "The remaining notes are on the crystal's structure and ground state.", "In our tests on oxides of divalent Mn or Ni, the gap in r²SCAN with a U was mostly too narrow, by up to 1.8 eV.", "r²SCAN+U can choose the wrong magnetic order, or give one to a crystal that really has none."], "caution": "Some of these results are doubtful; see the notes after them.", "structure": {"cell": {"a": 4.78, "c": 9.317}, "sites": [["Mn", "2a", 0, 0, 0], ["Ta", "4e", 0, 0, 0.3324], ["O", "4f", 0.3151, 0.3151, 0], ["O", "8j", 0.293, 0.293, 0.3182]], "relaxed_in": "r²SCAN+U (U = 1.7 eV on Mn)", "starting_structure": "a calculated one from the Materials Project"}, "values": {"infrared_active_lines": 12, "strongest_line_cm-1": 206, "its_intensity_km_per_mol": 3906, "total_intensity_km_per_mol": 14115, "highest_polar_longitudinal_frequency_cm-1": 876, "lines": [{"frequency_cm-1": 37, "symmetry": "Eg", "relative_intensity": null, "raman_active": true, "kinetic_energy": "Ta 99%"}, {"frequency_cm-1": 110, "symmetry": "Eu (⊥ c)", "relative_intensity": 1, "raman_active": false, "kinetic_energy": "Mn 69%, Ta 28%"}, {"frequency_cm-1": 113, "symmetry": "B1u", "relative_intensity": null, "raman_active": false, "kinetic_energy": "Ta 74%, Mn 22%"}, {"frequency_cm-1": 128, "symmetry": "B1g", "relative_intensity": null, "raman_active": true, "kinetic_energy": "O 100%"}, {"frequency_cm-1": 172, "symmetry": "Eg", "relative_intensity": null, "raman_active": true, "kinetic_energy": "Ta 55%, O 45%"}, {"frequency_cm-1": 185, "symmetry": "A1u", "relative_intensity": null, "raman_active": false, "kinetic_energy": "O 100%"}, {"frequency_cm-1": 186, "symmetry": "Eu (⊥ c)", "relative_intensity": 16, "raman_active": false, "kinetic_energy": "Mn 68%, O 16%, Ta 15%"}, {"frequency_cm-1": 205, "symmetry": "B2g", "relative_intensity": null, "raman_active": true, "kinetic_energy": "Ta 85%"}, {"frequency_cm-1": 206, "symmetry": "Eu (⊥ c)", "relative_intensity": 100, "raman_active": false, "kinetic_energy": "O 70%, Ta 25%"}, {"frequency_cm-1": 212, "symmetry": "A2g", "relative_intensity": null, "raman_active": false, "kinetic_energy": "O 100%"}, {"frequency_cm-1": 230, "symmetry": "Eg", "relative_intensity": null, "raman_active": true, "kinetic_energy": "O 60%, Ta 40%"}, {"frequency_cm-1": 237, "symmetry": "A1g", "relative_intensity": null, "raman_active": true, "kinetic_energy": "Ta 98%"}, {"frequency_cm-1": 241, "symmetry": "A2u (∥ c)", "relative_intensity": 7, "raman_active": false, "kinetic_energy": "Mn 89%"}, {"frequency_cm-1": 244, "symmetry": "Eu (⊥ c)", "relative_intensity": 5, "raman_active": false, "kinetic_energy": "Ta 48%, Mn 46%"}, {"frequency_cm-1": 252, "symmetry": "B1u", "relative_intensity": null, "raman_active": false, "kinetic_energy": "Mn 75%, Ta 20%"}, {"frequency_cm-1": 277, "symmetry": "A2u (∥ c)", "relative_intensity": 96, "raman_active": false, "kinetic_energy": "O 77%, Ta 23%", "motion": "stretches Ta–O"}, {"frequency_cm-1": 291, "symmetry": "Eu (⊥ c)", "relative_intensity": 0, "raman_active": false, "kinetic_energy": "O 99%"}, {"frequency_cm-1": 296, "symmetry": "B1g", "relative_intensity": null, "raman_active": true, "kinetic_energy": "O 100%"}, {"frequency_cm-1": 390, "symmetry": "Eg", "relative_intensity": null, "raman_active": true, "kinetic_energy": "O 94%"}, {"frequency_cm-1": 400, "symmetry": "B1u", "relative_intensity": null, "raman_active": false, "kinetic_energy": "O 96%"}, {"frequency_cm-1": 413, "symmetry": "B2u", "relative_intensity": null, "raman_active": false, "kinetic_energy": "O 100%"}, {"frequency_cm-1": 413, "symmetry": "Eu (⊥ c)", "relative_intensity": 3, "raman_active": false, "kinetic_energy": "O 93%"}, {"frequency_cm-1": 433, "symmetry": "A2g", "relative_intensity": null, "raman_active": false, "kinetic_energy": "O 100%"}, {"frequency_cm-1": 444, "symmetry": "A1g", "relative_intensity": null, "raman_active": true, "kinetic_energy": "O 99%"}, {"frequency_cm-1": 446, "symmetry": "Eg", "relative_intensity": null, "raman_active": true, "kinetic_energy": "O 100%", "motion": "stretches Ta–O"}, {"frequency_cm-1": 500, "symmetry": "Eu (⊥ c)", "relative_intensity": 92, "raman_active": false, "kinetic_energy": "O 94%", "motion": "stretches Ta–O"}, {"frequency_cm-1": 505, "symmetry": "B2g", "relative_intensity": null, "raman_active": true, "kinetic_energy": "O 92%"}, {"frequency_cm-1": 533, "symmetry": "A2u (∥ c)", "relative_intensity": 11, "raman_active": false, "kinetic_energy": "O 100%", "motion": "stretches Ta–O"}, {"frequency_cm-1": 555, "symmetry": "Eu (⊥ c)", "relative_intensity": 27, "raman_active": false, "kinetic_energy": "O 99%", "motion": "stretches Ta–O"}, {"frequency_cm-1": 563, "symmetry": "Eg", "relative_intensity": null, "raman_active": true, "kinetic_energy": "O 100%", "motion": "stretches Ta–O"}, {"frequency_cm-1": 601, "symmetry": "B1u", "relative_intensity": null, "raman_active": false, "kinetic_energy": "O 100%", "motion": "stretches Ta–O"}, {"frequency_cm-1": 618, "symmetry": "A1g", "relative_intensity": null, "raman_active": true, "kinetic_energy": "O 100%", "motion": "stretches Ta–O"}, {"frequency_cm-1": 679, "symmetry": "B2g", "relative_intensity": null, "raman_active": true, "kinetic_energy": "O 95%", "motion": "stretches Ta–O"}, {"frequency_cm-1": 681, "symmetry": "A1g", "relative_intensity": null, "raman_active": true, "kinetic_energy": "O 99%", "motion": "stretches Ta–O"}, {"frequency_cm-1": 699, "symmetry": "B1u", "relative_intensity": null, "raman_active": false, "kinetic_energy": "O 94%", "motion": "stretches Ta–O"}, {"frequency_cm-1": 861, "symmetry": "A2u (∥ c)", "relative_intensity": 3, "raman_active": false, "kinetic_energy": "O 100%", "motion": "stretches Ta–O"}, {"frequency_cm-1": 882, "symmetry": "B2g", "relative_intensity": null, "raman_active": true, "kinetic_energy": "O 98%", "motion": "stretches Ta–O"}]}, "ground_state": {"method": "r²SCAN+U", "program": "dft", "energy_above_hull_meV_per_atom": 10, "magnetic_order": "antiferromagnetic"}, "notes_on_the_results": {"notes": ["The second strongest line, at 277 cm⁻¹, is 96% as strong as the strongest, so a small error could make them change places.", "The Born charges, as means over directions and each element's atoms, are 2.60 for Mn, 7.33 for Ta and −2.88 for O. A line's dipole needn't follow from the mean Born charges, since their principal values run from −5.52 to −1.24 for O.", "The remaining notes are on the crystal's structure and ground state.", "The crystal lies 10 meV per atom above another structure of this formula, a measured one (COD 8103683) in space group Pbcn."]}, "run_times": {"this_property": ["r²SCAN+U finite-difference Γ-point phonons with their ground state (36 atoms, 32 k-points, spin-polarised): 16 min on 16 vCPUs (Intel Xeon).", "r²SCAN+U single point with Berry-phase polarisation, 31 runs (36 atoms, 72 k-points, spin-polarised): 31 s to 2.6 min each on 16 vCPUs, summing to 48 min.", "HSE06 single point (36 atoms, 12 k-points, spin-polarised): 1.7 min on 16 vCPUs (Intel Xeon).", "HSE06 DFPT permittivity and Born charges with their ground state (36 atoms, 12 k-points, further k-points of its own for the field's response, spin-polarised): 15 min on 32 vCPUs (Intel Xeon).", "Together these used 26 vCPU-hours."]}}